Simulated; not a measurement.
{"material": "amorphous SiO₂/largely crystalline HfO₂ with an oxide layer of 75% Ti and 25% V", "family": "dipole layers between amorphous silica and largely crystalline hafnia", "design": {"dopant": "V", "codopant": "Ti", "share": 75}, "added_cations_1e14_per_cm2": {"Ti": 5.44, "V": 1.81}, "method": "Learned potentials made this structure. NEP89 quenched the two films, and PET-MAD relaxed them, and then, with every mass set to 25 u, melted the middle of the stack at 5000 K, held it at 3200 K for 4.5 ps, cooled it to 1400 K in 9 ps and then to 100 K, and relaxed it. r²SCAN at 500 eV (PAW, Γ point, dipole correction) then relaxed it for up to 12 steps, towards 0.12 eV/Å. Atoms tagged 0 stayed where the potentials put them, and those tagged 2 moved as one body. The undoped stacks' and crystalline oxides' values were calculated beforehand in the DFT code, with the same PAW files. A threshold shift is the vacuum step of a blank, which is the same stack with a layer of HfO₂, less this stack's.", "check_against_measurements": "This method missed its check: for six elements, differences between mean shifts were 0.32 V off, where 0.25 was allowed and predicting no change gives 0.44. That supports a large change's direction, and not its size. The other quantities are unchecked. Measured with Ti alone, in other stacks: about +0.25 V for 1 nm of its oxide (Maeng et al., Applied Physics Letters 96, 082905, 2010). No measured shift was compared for V.", "limits": "There is no silicon channel, gate metal or fixed charge, and the layer was put at the interface by hand. The potentials have no explicit long-range electrostatics. PET-MAD's energies favour large dipoles more than r²SCAN's do, so it probably exaggerates differences between layers. The slab's free faces can set its gap. The melt's height is fixed by an assumed volume for each oxide, which the added thickness mostly repeats.", "note": "This is one small glass. Its step scatters from glass to glass by 0.6 to 1.2 V, depending on the layer, so only the mean of many is a prediction. A state's shares are as the DFT code divides it among the atoms, and another division would give other shares.", "zero_of_the_shifts": "The blank only adds HfO₂ to HfO₂, which should shift nothing, yet its vacuum step lies 0.26 ± 0.05 V from that of the stack with no layer, for an unknown cause. So the zero of these shifts is unsure by about that much, and those from the blank were mostly more negative than the measured ones. This layer's mean shift is negative from the blank and positive from the stack with no layer, so the calculation doesn't show which way it moves a threshold.", "threshold_shift_of_all_cells_V": {"mean": -0.18, "standard_error": 0.066, "cells": 126, "mean_from_the_stack_with_no_layer": 0.095}, "r2SCAN": {"vacuum_step_hafnia_less_silica_eV": -2.139, "slab_gap_eV": 2.388, "highest_filled_state_shares": {"Si": 0.04, "O": 0.96, "Hf": 0.0, "Ti": 0.0, "V": 0.0}, "lowest_empty_state_shares": {"Si": 0.0, "O": 0.27, "Hf": 0.03, "Ti": 0.02, "V": 0.68}, "threshold_shift_V": 0.891, "largest_force_left_eV_per_angstrom": 0.084, "dopants": {"Ti": {"effective_coordination_number": 4.4, "oxygen_bond_angstrom": 1.867, "share_of_its_oxygens_on_Si": 0.29, "share_of_its_oxygens_on_Hf": 0.58}, "V": {"effective_coordination_number": 4.15, "oxygen_bond_angstrom": 1.749, "share_of_its_oxygens_on_Si": 0.0, "share_of_its_oxygens_on_Hf": 0.78}}, "Si_O_Si_bridges": 44, "oxygens_on_one_Si": 8, "O_O_bonds": 0}, "structure_from_the_learned_potentials": {"cell_angstrom": [10.5, 10.5, 29.0], "elements": "Si O O O O O O Si O Si O O Si O Si Si O O O O O O O Si O Si Si Si O Si O O Si O Si O O O Si Si O O O O O O Si Si O O O O O O Si Si O O O O O Si Si O O O O Si O Si O Si Hf O O Hf O O Hf Hf Hf O O Hf O O Hf O O O O O O Hf Hf O O Hf O O O O O O O O Hf O O Hf O O Hf Hf O O Hf O O O O O O Hf O Hf O O O Hf O O O Hf Hf Hf Hf O O O O O Hf Hf Ti Ti O O O Ti V O O O Ti O O O Ti O O V O O O Ti O O O", "tags": "1110101010101110100110010101011000111110100101100001110011010011010000012111122211122211212122121112111211122212212212112221211112122121212122221111111111111111111111111", "positions_angstrom": [[8.07, 3.67, 11.543], [2.355, 0.011, 10.425], [9.461, 5.92, 18.218], [4.388, 4.452, 5.972], [2.771, 8.458, 11.821], [7.135, 4.186, 5.904], [0.775, 4.261, 12.963], [8.097, 5.47, 6.28], [6.7, 3.032, 12.12], [2.338, 1.19, 5.716], [6.44, 1.122, 9.692], [5.652, 2.505, 7.349], [5.602, 7.502, 9.58], [6.931, 6.567, 9.776], [8.79, 6.528, 12.794], [0.326, 8.301, 8.341], [8.169, 10.039, 10.917], [5.387, 7.601, 7.949], [7.51, 8.94, 6.883], [5.836, 0.429, 12.0], [4.952, 7.23, 12.987], [2.685, 3.723, 7.684], [7.8, 0.941, 7.473], [1.231, 5.724, 13.427], [9.202, 10.196, 5.327], [6.115, 1.756, 12.906], [0.176, 9.542, 5.659], [3.695, 7.136, 11.967], [9.549, 5.746, 5.579], [2.146, 1.578, 10.601], [8.695, 7.582, 11.594], [5.148, 8.707, 5.687], [6.307, 1.23, 8.121], [0.181, 9.492, 7.273], [1.72, 9.107, 10.792], [7.566, 6.887, 13.795], [9.487, 8.393, 9.254], [4.364, 6.877, 10.474], [7.331, 5.2, 8.999], [5.132, 10.328, 5.944], [10.128, 4.154, 16.49], [1.743, 5.409, 5.744], [5.978, 4.854, 8.185], [2.572, 6.086, 12.56], [0.517, 6.892, 7.551], [3.393, 2.132, 9.64], [6.067, 7.405, 14.171], [0.481, 6.482, 5.977], [0.49, 7.967, 5.191], [2.345, 2.781, 5.258], [3.814, 0.568, 5.398], [5.885, 8.993, 10.164], [1.583, 8.331, 9.367], [10.35, 6.618, 13.316], [2.765, 4.144, 6.114], [6.256, 7.944, 6.619], [7.797, 4.046, 10.0], [6.072, 8.962, 14.615], [8.501, 5.274, 7.855], [1.746, 1.857, 12.114], [6.557, 0.323, 5.281], [7.849, 10.387, 6.212], [6.587, 10.345, 10.696], [0.214, 9.287, 11.398], [1.267, 0.123, 5.086], [1.043, 2.216, 9.515], [5.297, 0.058, 7.569], [2.272, 2.344, 8.429], [1.971, 1.234, 7.299], [5.749, 4.013, 6.795], [7.004, 6.656, 6.0], [9.259, 8.845, 10.801], [10.026, 2.224, 23.478], [4.319, 3.997, 16.355], [4.24, 9.01, 18.138], [0.6, 2.213, 19.691], [9.841, 0.567, 19.94], [3.628, 3.973, 23.905], [2.186, 7.472, 22.383], [4.776, 5.722, 23.471], [0.428, 2.202, 16.169], [10.111, 2.013, 14.403], [6.507, 9.98, 18.141], [10.024, 5.724, 23.487], [6.026, 5.722, 21.886], [6.068, 0.471, 23.853], [8.303, 0.583, 18.549], [7.281, 7.553, 19.937], [8.876, 7.475, 23.914], [2.511, 8.481, 15.614], [8.88, 0.48, 23.913], [1.794, 0.469, 20.234], [8.877, 3.972, 23.909], [4.775, 9.219, 23.477], [0.503, 9.366, 19.847], [0.776, 9.217, 21.902], [6.893, 5.445, 18.181], [4.055, 2.191, 15.5], [1.98, 7.376, 20.258], [0.819, 3.975, 23.852], [7.178, 0.459, 20.317], [3.182, 0.441, 16.561], [7.263, 4.075, 16.206], [3.304, 9.22, 22.089], [1.65, 8.852, 18.176], [1.939, 4.029, 20.151], [0.454, 5.648, 19.799], [8.555, 2.225, 22.09], [0.82, 0.474, 23.852], [7.441, 7.474, 22.38], [7.25, 1.235, 13.956], [3.628, 7.472, 23.904], [10.027, 9.223, 23.489], [5.753, 5.585, 19.818], [8.554, 9.226, 22.102], [3.3, 5.722, 22.088], [8.49, 3.95, 17.906], [0.782, 2.223, 21.896], [4.568, 3.91, 19.93], [8.324, 0.166, 16.535], [0.774, 5.727, 21.9], [3.306, 2.221, 22.095], [6.069, 3.979, 23.852], [3.247, 3.858, 18.368], [3.628, 0.47, 23.908], [5.818, 2.258, 19.834], [9.68, 2.058, 17.903], [9.875, 3.924, 19.68], [5.618, 0.818, 16.08], [7.442, 0.475, 22.385], [4.695, 7.412, 20.086], [8.553, 5.725, 22.099], [6.068, 7.468, 23.848], [5.696, 9.229, 19.832], [7.439, 3.975, 22.38], [3.199, 7.393, 18.683], [4.775, 2.222, 23.484], [0.486, 10.396, 16.189], [6.029, 2.228, 21.901], [7.084, 4.015, 20.321], [0.818, 7.474, 23.861], [6.029, 9.218, 21.895], [2.19, 3.972, 22.379], [2.191, 0.471, 22.381], [4.802, 0.309, 17.688], [0.536, 5.832, 16.483], [9.971, 7.469, 20.029], [5.635, 6.466, 15.436], [4.313, 5.735, 18.188], [7.118, 10.391, 15.101], [8.577, 7.472, 18.66], [8.679, 9.232, 14.625], [1.691, 2.586, 17.991], [4.77, 2.189, 13.691], [5.865, 5.096, 16.559], [2.149, 2.518, 15.288], [7.988, 7.816, 17.135], [1.699, 5.763, 18.038], [9.401, 9.057, 16.163], [7.214, 2.329, 18.387], [9.386, 9.171, 18.441], [2.026, 9.626, 16.599], [9.288, 2.62, 11.692], [4.709, 0.464, 19.766], [1.58, 5.659, 15.031], [0.208, 2.593, 12.816], [10.421, 7.472, 16.209], [4.451, 2.178, 18.073], [8.485, 5.021, 12.319]]}, "structure_after_r2SCAN": {"cell_angstrom": [10.5, 10.5, 29.0], "elements": "Si O O O O O O Si O Si O O Si O Si Si O O O O O O O Si O Si Si Si O Si O O Si O Si O O O Si Si O O O O O O Si Si O O O O O O Si Si O O O O O Si Si O O O O Si O Si O Si Hf O O Hf O O Hf Hf Hf O O Hf O O Hf O O O O O O Hf Hf O O Hf O O O O O O O O Hf O O Hf O O Hf Hf O O Hf O O O O O O Hf O Hf O O O Hf O O O Hf Hf Hf Hf O O O O O Hf Hf Ti Ti O O O Ti V O O O Ti O O O Ti O O V O O O Ti O O O", "tags": "1110101010101110100110010101011000111110100101100001110011010011010000012111122211122211212122121112111211122212212212112221211112122121212122221111111111111111111111111", "positions_angstrom": [[8.173, 3.67, 11.557], [2.432, 0.006, 10.448], [9.77, 5.941, 18.342], [4.388, 4.452, 5.972], [2.805, 8.448, 11.83], [7.135, 4.186, 5.904], [0.879, 4.262, 13.019], [8.097, 5.47, 6.28], [6.846, 2.98, 12.174], [2.338, 1.19, 5.716], [6.458, 1.112, 9.696], [5.652, 2.505, 7.349], [5.638, 7.509, 9.576], [6.964, 6.572, 9.767], [8.888, 6.52, 12.816], [0.326, 8.301, 8.341], [8.215, 10.029, 10.936], [5.387, 7.601, 7.949], [7.51, 8.94, 6.883], [5.932, 0.409, 12.04], [5.003, 7.274, 13.076], [2.685, 3.723, 7.684], [7.8, 0.941, 7.473], [1.335, 5.727, 13.472], [9.202, 10.196, 5.327], [6.299, 1.693, 12.969], [0.176, 9.542, 5.659], [3.769, 7.158, 12.011], [9.549, 5.746, 5.579], [2.204, 1.573, 10.594], [8.819, 7.564, 11.612], [5.148, 8.707, 5.687], [6.307, 1.23, 8.121], [0.181, 9.492, 7.273], [1.769, 9.11, 10.787], [7.647, 6.888, 13.789], [9.501, 8.392, 9.266], [4.439, 6.891, 10.528], [7.34, 5.192, 9.002], [5.132, 10.328, 5.944], [10.429, 4.181, 16.6], [1.743, 5.409, 5.744], [5.978, 4.854, 8.185], [2.658, 6.091, 12.593], [0.517, 6.892, 7.551], [3.42, 2.139, 9.616], [6.171, 7.413, 14.221], [0.481, 6.482, 5.977], [0.49, 7.967, 5.191], [2.345, 2.781, 5.258], [3.814, 0.568, 5.398], [5.929, 8.997, 10.168], [1.595, 8.344, 9.363], [10.435, 6.598, 13.394], [2.765, 4.144, 6.114], [6.256, 7.944, 6.619], [7.829, 4.061, 10.03], [6.243, 8.967, 14.68], [8.501, 5.274, 7.855], [1.862, 1.883, 12.122], [6.557, 0.323, 5.281], [7.849, 10.387, 6.212], [6.638, 10.344, 10.698], [0.267, 9.319, 11.396], [1.267, 0.123, 5.086], [1.064, 2.186, 9.538], [5.297, 0.058, 7.569], [2.272, 2.344, 8.429], [1.971, 1.234, 7.299], [5.749, 4.013, 6.795], [7.004, 6.656, 6.0], [9.316, 8.85, 10.81], [10.39, 2.241, 23.58], [4.623, 3.997, 16.472], [4.623, 8.987, 18.27], [0.941, 2.239, 19.776], [10.202, 0.594, 20.026], [3.992, 3.99, 24.007], [2.55, 7.489, 22.485], [5.141, 5.738, 23.573], [0.708, 2.217, 16.219], [10.32, 2.044, 14.493], [6.853, 9.986, 18.241], [10.388, 5.74, 23.589], [6.39, 5.739, 21.988], [6.432, 0.488, 23.954], [8.65, 0.595, 18.628], [7.648, 7.556, 20.03], [9.241, 7.492, 24.016], [2.825, 8.449, 15.698], [9.244, 0.497, 24.015], [2.162, 0.49, 20.333], [9.242, 3.989, 24.01], [5.139, 9.236, 23.579], [0.876, 9.406, 19.943], [1.14, 9.234, 22.004], [7.188, 5.416, 18.256], [4.348, 2.174, 15.658], [2.34, 7.386, 20.361], [1.183, 3.992, 23.953], [7.552, 0.468, 20.414], [3.498, 0.386, 16.705], [7.588, 4.107, 16.267], [3.668, 9.237, 22.191], [2.021, 8.88, 18.268], [2.294, 4.055, 20.26], [0.802, 5.664, 19.9], [8.919, 2.242, 22.191], [1.184, 0.49, 23.954], [7.805, 7.491, 22.482], [7.474, 1.132, 13.964], [3.992, 7.488, 24.006], [10.391, 9.24, 23.591], [6.087, 5.576, 19.919], [8.918, 9.243, 22.204], [3.664, 5.739, 22.19], [8.795, 3.972, 17.992], [1.147, 2.24, 21.998], [4.922, 3.892, 20.038], [8.617, 0.153, 16.603], [1.138, 5.743, 22.002], [3.671, 2.238, 22.197], [6.433, 3.995, 23.954], [3.591, 3.851, 18.483], [3.993, 0.487, 24.01], [6.166, 2.251, 19.936], [10.002, 2.065, 17.982], [10.23, 3.943, 19.764], [5.921, 0.804, 16.185], [7.806, 0.492, 22.487], [5.047, 7.409, 20.206], [8.917, 5.742, 22.201], [6.432, 7.485, 23.95], [6.059, 9.215, 19.939], [7.803, 3.992, 22.482], [3.555, 7.396, 18.789], [5.139, 2.239, 23.586], [0.795, 10.409, 16.23], [6.393, 2.245, 22.003], [7.442, 4.031, 20.418], [1.182, 7.491, 23.963], [6.393, 9.235, 21.997], [2.554, 3.988, 22.481], [2.556, 0.488, 22.483], [5.136, 0.274, 17.81], [0.83, 5.859, 16.584], [10.333, 7.503, 20.123], [5.822, 6.484, 15.526], [4.631, 5.726, 18.316], [7.357, 10.345, 15.177], [8.955, 7.516, 18.776], [8.898, 9.164, 14.704], [2.011, 2.628, 18.082], [5.024, 2.152, 13.848], [6.167, 5.098, 16.628], [2.446, 2.459, 15.386], [8.324, 7.854, 17.263], [2.013, 5.791, 18.123], [9.685, 9.084, 16.221], [7.546, 2.342, 18.484], [9.758, 9.2, 18.54], [2.312, 9.605, 16.66], [9.411, 2.638, 11.714], [5.073, 0.453, 19.877], [1.753, 5.673, 15.06], [0.327, 2.59, 12.85], [10.766, 7.536, 16.378], [4.768, 2.161, 18.165], [8.581, 5.015, 12.344]]}, "run_times": ["melt and quench of 2 cells with the learned potential PET-MAD, 64 runs (169 atoms): 1,965 to 6,290 s each on 4 vCPUs (AMD EPYC, Intel Xeon).", "r²SCAN relaxation, 128 runs (169 atoms): 113 to 1,026 s each on 16 vCPUs (AMD EPYC, Intel Xeon).", "HSE06 single point, 4 runs (169 atoms): 698 to 1,092 s each on 16 vCPUs (AMD EPYC, Intel Xeon)."]}